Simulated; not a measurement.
{"formula": "La8SnBi5", "space_group": "I-4", "property": "Bader charges", "method": {"name": "r²SCAN+rVV10, with Bader's analysis of the density", "program": "our DFT code", "known_error": "In our tests on over 100 crystals, our DFT code's and VASP's mean charges of an element differed by 0.01 e in the median, and by about 0.3 e at most, in perchlorates, where our DFT code's match a calculation with all the electrons."}, "notes": ["A Bader charge is not an oxidation state: in a salt it's usually smaller, and in an alloy it also counts how the atoms share the space.", "Our own script averages the atoms' charges, and gives any maximum of the density on a bond between two like atoms of a non-metal or metalloid to those atoms.", "Electrons between the atoms, as in an electride, count as an atom's unless the density has a maximum there.", "The values leave out spin–orbit coupling."], "caution": "The crystal's structure or ground state is in some doubt; see the notes after the results.", "values": {"mean_charges_e": {"La": 1.29, "Sn": -1.91, "Bi": -1.68}, "mean_basin_volumes_Å3": {"La": 26.7, "Sn": 43.2, "Bi": 44.2}}, "structure": {"cell": {"a": 9.84, "c": 9.865}, "sites": [["La", "8g", 0.0693, 0.178, 0.3015], ["La", "8g", 0.0704, 0.3155, 0.9465], ["Sn", "2a", 0, 0, 0], ["Bi", "2c", 0, 0.5, 0.25], ["Bi", "8g", 0.1234, 0.2509, 0.6237]], "relaxed_in": "r²SCAN+rVV10", "starting_structure": "a calculated one from the Alexandria database"}, "ground_state": {"method": "r²SCAN+rVV10", "program": "our DFT code", "energy_above_hull_meV_per_atom": 11, "magnetic_order": "ferromagnetic"}, "notes_on_the_results": {"notes": ["The remaining notes are on the crystal's structure and ground state.", "DFT often gives a metal weak moments that the real one lacks, so this one's may not be real."]}, "run_times": {"this_property": ["Our DFT code, r²SCAN+rVV10 single point with Bader charges, 2 runs (14 atoms, 192 k-points, spin-polarised): 1.8 to 2.4 min each on 16 vCPUs (AMD EPYC)."]}}